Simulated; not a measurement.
{"formula": "TaRhP", "space_group": "Pnma", "property": "Bader charges", "method": {"name": "r²SCAN, with Bader's analysis of the density", "program": "our DFT code", "known_error": "In our tests on over 100 crystals, our DFT code's and VASP's mean charges of an element differed by 0.01 e in the median, and by about 0.3 e at most, in perchlorates, where our DFT code's match a calculation with all the electrons."}, "notes": ["A Bader charge is not an oxidation state: in a salt it's usually smaller, and in an alloy it also counts how the atoms share the space.", "Our own script averages the atoms' charges, and gives any maximum of the density on a bond between two like atoms of a non-metal or metalloid to those atoms.", "Electrons between the atoms, as in an electride, count as an atom's unless the density has a maximum there.", "The values leave out spin–orbit coupling."], "values": {"mean_charges_e": {"Ta": 1.39, "Rh": -0.52, "P": -0.87}, "mean_basin_volumes_Å3": {"Ta": 13.2, "Rh": 14.8, "P": 14.1}}, "structure": {"cell": {"a": 6.318, "b": 3.73, "c": 7.161}, "sites": [["Ta", "4c", 0.0302, 0.25, 0.1655], ["Rh", "4c", 0.1496, 0.25, 0.5629], ["P", "4c", 0.265, 0.25, 0.8729]], "relaxed_in": "r²SCAN", "starting_structure": "a calculated one from the Materials Project"}, "ground_state": {"method": "r²SCAN", "program": "our DFT code", "energy_above_hull_meV_per_atom": 32, "magnetic_order": "none"}, "run_times": {"this_property": ["Our DFT code, r²SCAN single point with Bader charges (12 atoms, 540 k-points): 17 s on 16 vCPUs (Intel Xeon)."]}}